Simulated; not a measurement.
{"material": "amorphous SiO₂/largely crystalline HfO₂ with an oxide layer of 75% U and 25% Al", "family": "dipole layers between amorphous silica and largely crystalline hafnia", "design": {"dopant": "U", "codopant": "Al", "share": 25}, "added_cations_1e14_per_cm2": {"Al": 1.81, "U": 5.44}, "method": "Learned potentials made this structure. NEP89 quenched the two films, and PET-MAD relaxed them, and then, with every mass set to 25 u, melted the middle of the stack at 5000 K, held it at 3200 K for 4.5 ps, cooled it to 1400 K in 9 ps and then to 100 K, and relaxed it. r²SCAN at 500 eV (PAW, Γ point, dipole correction) then relaxed it for up to 12 steps, towards 0.12 eV/Å. Atoms tagged 0 stayed where the potentials put them, and those tagged 2 moved as one body. The undoped stacks' and crystalline oxides' values were calculated beforehand in the DFT code, with the same PAW files. A threshold shift is the vacuum step of a blank, which is the same stack with a layer of HfO₂, less this stack's.", "check_against_measurements": "This method missed its check: for six elements, differences between mean shifts were 0.32 V off, where 0.25 was allowed and predicting no change gives 0.44. That supports a large change's direction, and not its size. The other quantities are unchecked. Measured with Al alone, in other stacks: +40 mV for each 10¹⁴/cm² (Suarez-Segovia et al., IEEE Electron Device Letters), and +0.12 V for 0.56 nm of its oxide (Zheng et al., IEEE Transactions on Electron Devices, 2022). No measured shift was compared for U.", "limits": "There is no silicon channel, gate metal or fixed charge, and the layer was put at the interface by hand. The potentials have no explicit long-range electrostatics. PET-MAD's energies favour large dipoles more than r²SCAN's do, so it probably exaggerates differences between layers. The slab's free faces can set its gap. The melt's height is fixed by an assumed volume for each oxide, which the added thickness mostly repeats.", "note": "This is one small glass. Its step scatters from glass to glass by 0.6 to 1.2 V, depending on the layer, so only the mean of many is a prediction. A state's shares are as the DFT code divides it among the atoms, and another division would give other shares.", "zero_of_the_shifts": "The blank only adds HfO₂ to HfO₂, which should shift nothing, yet its vacuum step lies 0.26 ± 0.05 V from that of the stack with no layer, for an unknown cause. So the zero of these shifts is unsure by about that much, and those from the blank were mostly more negative than the measured ones. This layer's mean shift is negative from the blank and positive from the stack with no layer, so the calculation doesn't show which way it moves a threshold.", "threshold_shift_of_all_cells_V": {"mean": -0.113, "standard_error": 0.063, "cells": 118, "mean_from_the_stack_with_no_layer": 0.161}, "left_out_of_the_mean_because": "the gap was under 0.2 eV", "r2SCAN": {"vacuum_step_hafnia_less_silica_eV": -2.095, "slab_gap_eV": 0.009, "highest_filled_state_shares": {"O": 0.09, "Si": 0.0, "Hf": 0.0, "U": 0.91, "Al": 0.0}, "lowest_empty_state_shares": {"O": 0.09, "Si": 0.0, "Hf": 0.0, "U": 0.9, "Al": 0.0}, "threshold_shift_V": 0.469, "largest_force_left_eV_per_angstrom": 0.111, "dopants": {"Al": {"effective_coordination_number": 4.21, "oxygen_bond_angstrom": 1.803, "share_of_its_oxygens_on_Si": 0.33, "share_of_its_oxygens_on_Hf": 0.56}, "U": {"effective_coordination_number": 4.38, "oxygen_bond_angstrom": 2.025, "share_of_its_oxygens_on_Si": 0.35, "share_of_its_oxygens_on_Hf": 0.58}}, "Si_O_Si_bridges": 40, "oxygens_on_one_Si": 16, "O_O_bonds": 1}, "structure_from_the_learned_potentials": {"cell_angstrom": [10.5, 10.5, 30.0], "elements": "O Si O O O O O O O O O O O Si Si Si O O Si Si O O O O Si Si O Si Si O Si O Si O O O O Si O Si Si O O O Si O O O O O Si O O O O O O O Si O Si O Si O O Si Si Si Si O O O O Hf O O O Hf O O O Hf O O Hf O O Hf Hf O O Hf O O O O Hf O O O O Hf Hf O Hf O Hf Hf O Hf O O O Hf O O Hf O O Hf O O O Hf Hf O Hf O O O O Hf Hf O O Hf O O O O O Hf O O U O O U U O O U O O O Al O O U O O Al O O O O O O O U O O O", "tags": "10011000111011110011001000001110011011000111110101101001111000011100110012112122211122112221111112212122222121121222112122112111221221122111222111111111111111111111111111111", "positions_angstrom": [[2.358, 7.082, 19.246], [8.002, 7.991, 6.078], [7.133, 3.147, 7.449], [8.046, 6.47, 9.509], [1.182, 4.598, 10.038], [8.863, 3.274, 5.541], [6.727, 7.056, 5.691], [1.797, 2.548, 8.528], [7.599, 9.876, 20.61], [5.474, 5.3, 12.658], [2.418, 6.634, 10.951], [3.029, 1.208, 6.614], [2.598, 2.361, 13.189], [10.256, 0.132, 13.538], [1.604, 5.364, 17.06], [4.643, 5.112, 14.035], [7.755, 9.486, 5.416], [6.931, 1.698, 5.192], [5.238, 4.991, 11.089], [6.244, 9.192, 11.954], [6.109, 5.636, 7.824], [7.339, 0.576, 7.552], [0.946, 2.305, 11.153], [2.779, 5.827, 8.43], [5.842, 5.8, 6.237], [6.678, 1.872, 8.319], [9.803, 2.257, 7.997], [6.895, 0.259, 5.994], [4.087, 9.783, 9.866], [0.744, 4.247, 13.083], [1.563, 5.305, 14.012], [10.271, 7.116, 8.209], [10.006, 3.238, 6.678], [3.11, 5.018, 17.586], [5.296, 2.587, 12.04], [5.298, 10.439, 5.996], [6.505, 4.372, 10.222], [5.772, 1.423, 11.043], [10.113, 4.796, 7.124], [2.876, 5.554, 6.83], [8.895, 7.682, 8.868], [6.873, 1.805, 9.907], [7.07, 7.304, 17.426], [4.402, 0.789, 10.403], [9.088, 8.868, 11.437], [5.21, 8.92, 10.721], [8.03, 8.326, 7.663], [3.768, 4.454, 10.612], [1.516, 6.285, 6.245], [7.615, 8.341, 11.809], [1.122, 2.682, 12.73], [4.183, 9.732, 8.162], [6.516, 0.282, 11.937], [0.881, 2.665, 6.029], [4.234, 6.1, 6.106], [9.174, 8.946, 9.832], [1.017, 6.93, 17.039], [2.626, 9.338, 10.456], [2.588, 5.367, 9.956], [3.01, 3.944, 6.636], [10.464, 6.344, 6.785], [6.355, 4.455, 5.422], [4.367, 0.51, 7.199], [9.752, 3.0, 9.241], [9.388, 10.254, 12.226], [6.598, 5.774, 9.348], [2.219, 2.569, 6.948], [7.271, 3.165, 5.836], [0.841, 3.057, 9.736], [5.402, 6.429, 10.257], [9.401, 7.14, 5.779], [5.075, 1.674, 8.102], [5.639, 9.565, 19.139], [9.208, 9.978, 24.38], [4.306, 7.695, 17.349], [8.057, 9.864, 17.826], [5.708, 8.515, 22.987], [9.048, 5.873, 20.622], [2.208, 0.738, 22.8], [2.209, 3.263, 22.988], [7.459, 0.772, 24.756], [7.256, 8.286, 19.259], [2.179, 1.826, 19.001], [8.304, 4.946, 18.457], [7.457, 7.396, 23.276], [3.957, 6.022, 24.748], [5.406, 9.945, 16.328], [3.851, 3.141, 19.326], [2.209, 9.98, 24.381], [3.96, 8.83, 24.808], [9.206, 0.732, 22.797], [5.755, 0.504, 20.677], [0.444, 6.733, 21.003], [0.517, 1.759, 21.115], [3.782, 1.942, 21.059], [7.097, 4.72, 20.692], [0.588, 8.468, 15.499], [3.959, 0.772, 24.751], [2.209, 8.513, 22.989], [4.887, 6.266, 15.152], [5.709, 5.989, 22.795], [2.41, 5.825, 20.771], [3.958, 2.147, 23.281], [9.208, 3.258, 22.992], [5.708, 4.732, 24.377], [7.455, 3.582, 24.806], [3.957, 7.399, 23.278], [0.47, 3.02, 19.225], [7.457, 8.83, 24.803], [3.982, 8.436, 19.55], [3.988, 9.923, 20.983], [0.46, 3.579, 24.806], [7.566, 1.889, 21.141], [5.709, 9.981, 24.38], [9.21, 8.509, 22.988], [0.456, 6.02, 24.756], [9.256, 0.51, 20.785], [3.973, 7.194, 21.233], [9.212, 5.982, 22.796], [2.224, 0.522, 20.589], [2.203, 5.987, 22.798], [3.959, 3.582, 24.806], [2.368, 9.576, 19.079], [0.724, 8.29, 18.945], [0.458, 7.393, 23.282], [1.409, 4.825, 15.542], [7.527, 3.166, 19.463], [1.16, 6.903, 13.964], [0.459, 8.829, 24.808], [7.458, 6.023, 24.748], [7.485, 7.205, 21.093], [2.208, 4.731, 24.38], [7.457, 2.145, 23.282], [7.403, 2.217, 17.535], [4.282, 4.766, 20.515], [0.459, 2.144, 23.28], [5.708, 3.264, 22.986], [9.249, 7.367, 19.033], [9.568, 3.965, 20.321], [0.214, 9.696, 20.372], [5.711, 0.738, 22.799], [9.208, 4.73, 24.38], [0.456, 0.77, 24.752], [10.307, 1.971, 16.671], [1.821, 8.18, 12.069], [0.441, 4.564, 17.875], [7.33, 1.158, 15.302], [9.086, 0.678, 16.983], [8.789, 6.039, 16.912], [4.581, 0.899, 14.456], [0.079, 1.697, 13.526], [4.397, 9.114, 14.922], [1.064, 9.616, 13.533], [0.16, 9.37, 17.294], [5.854, 8.878, 13.523], [4.274, 2.315, 13.439], [9.305, 1.653, 19.098], [1.961, 4.058, 20.063], [5.779, 1.732, 16.163], [3.452, 8.397, 13.173], [5.621, 6.901, 19.431], [5.703, 5.818, 20.931], [9.349, 7.293, 15.526], [2.581, 9.024, 15.683], [4.882, 3.583, 14.597], [9.705, 10.097, 14.983], [5.655, 4.344, 18.136], [10.321, 7.854, 11.767], [5.689, 2.136, 19.505], [5.206, 6.027, 17.339], [4.331, 2.214, 17.238], [3.103, 5.24, 13.546], [7.372, 5.134, 16.024]]}, "structure_after_r2SCAN": {"cell_angstrom": [10.5, 10.5, 30.0], "elements": "O Si O O O O O O O O O O O Si Si Si O O Si Si O O O O Si Si O Si Si O Si O Si O O O O Si O Si Si O O O Si O O O O O Si O O O O O O O Si O Si O Si O O Si Si Si Si O O O O Hf O O O Hf O O O Hf O O Hf O O Hf Hf O O Hf O O O O Hf O O O O Hf Hf O Hf O Hf Hf O Hf O O O Hf O O Hf O O Hf O O O Hf Hf O Hf O O O O Hf Hf O O Hf O O O O O Hf O O U O O U U O O U O O O Al O O U O O Al O O O O O O O U O O O", "tags": "10011000111011110011001000001110011011000111110101101001111000011100110012112122211122112221111112212122222121121222112122112111221221122111222111111111111111111111111111111", "positions_angstrom": [[2.418, 6.975, 19.166], [8.002, 7.991, 6.078], [7.133, 3.147, 7.449], [8.057, 6.464, 9.507], [1.189, 4.596, 10.044], [8.863, 3.274, 5.541], [6.727, 7.056, 5.691], [1.797, 2.548, 8.528], [7.697, 9.762, 20.549], [5.502, 5.271, 12.616], [2.469, 6.617, 10.963], [3.029, 1.208, 6.614], [2.571, 2.348, 13.189], [10.244, 0.138, 13.499], [1.69, 5.376, 16.978], [4.646, 5.08, 13.971], [7.755, 9.486, 5.416], [6.931, 1.698, 5.192], [5.248, 4.979, 11.051], [6.247, 9.18, 11.964], [6.109, 5.636, 7.824], [7.339, 0.576, 7.552], [0.942, 2.287, 11.141], [2.779, 5.827, 8.43], [5.842, 5.8, 6.237], [6.678, 1.872, 8.319], [9.803, 2.257, 7.997], [6.895, 0.259, 5.994], [4.091, 9.776, 9.861], [0.729, 4.255, 13.034], [1.578, 5.307, 13.944], [10.271, 7.116, 8.209], [10.006, 3.238, 6.678], [3.213, 5.016, 17.426], [5.285, 2.558, 12.034], [5.298, 10.439, 5.996], [6.521, 4.365, 10.197], [5.785, 1.406, 11.041], [10.113, 4.796, 7.124], [2.876, 5.554, 6.83], [8.895, 7.682, 8.868], [6.879, 1.806, 9.904], [7.198, 7.297, 17.313], [4.421, 0.775, 10.395], [9.084, 8.848, 11.425], [5.186, 8.904, 10.749], [8.03, 8.326, 7.663], [3.784, 4.429, 10.578], [1.516, 6.285, 6.245], [7.607, 8.32, 11.774], [1.104, 2.682, 12.714], [4.183, 9.732, 8.162], [6.537, 0.265, 11.919], [0.881, 2.665, 6.029], [4.234, 6.1, 6.106], [9.172, 8.951, 9.822], [1.109, 6.95, 16.953], [2.612, 9.355, 10.407], [2.6, 5.36, 9.955], [3.01, 3.944, 6.636], [10.464, 6.344, 6.785], [6.355, 4.455, 5.422], [4.367, 0.51, 7.199], [9.756, 3.006, 9.242], [9.369, 10.246, 12.202], [6.612, 5.773, 9.337], [2.219, 2.569, 6.948], [7.271, 3.165, 5.836], [0.843, 3.059, 9.733], [5.41, 6.426, 10.237], [9.401, 7.14, 5.779], [5.075, 1.674, 8.102], [5.73, 9.444, 19.077], [9.295, 9.847, 24.283], [4.408, 7.625, 17.292], [8.099, 9.857, 17.766], [5.794, 8.383, 22.89], [9.141, 5.759, 20.513], [2.295, 0.606, 22.703], [2.295, 3.131, 22.891], [7.545, 0.64, 24.659], [7.347, 8.21, 19.177], [2.283, 1.718, 18.907], [8.344, 4.946, 18.395], [7.544, 7.264, 23.179], [4.043, 5.891, 24.651], [5.42, 10.019, 16.344], [3.968, 3.058, 19.234], [2.295, 9.848, 24.284], [4.046, 8.699, 24.711], [9.293, 0.6, 22.7], [5.83, 0.38, 20.585], [0.52, 6.609, 20.945], [0.601, 1.663, 21.016], [3.899, 1.827, 20.975], [7.181, 4.617, 20.644], [0.644, 8.485, 15.433], [4.045, 0.641, 24.654], [2.295, 8.381, 22.892], [4.879, 6.256, 15.067], [5.795, 5.857, 22.698], [2.488, 5.698, 20.666], [4.044, 2.016, 23.184], [9.294, 3.126, 22.895], [5.795, 4.6, 24.28], [7.542, 3.45, 24.709], [4.043, 7.267, 23.181], [0.553, 2.91, 19.019], [7.544, 8.698, 24.706], [4.064, 8.314, 19.426], [4.056, 9.808, 20.876], [0.546, 3.448, 24.709], [7.63, 1.782, 21.06], [5.796, 9.849, 24.283], [9.296, 8.378, 22.891], [0.542, 5.889, 24.659], [9.347, 0.401, 20.701], [4.074, 7.069, 21.126], [9.298, 5.85, 22.698], [2.308, 0.428, 20.476], [2.289, 5.855, 22.701], [4.045, 3.45, 24.709], [2.455, 9.477, 18.972], [0.816, 8.224, 18.836], [0.544, 7.261, 23.185], [1.403, 4.837, 15.472], [7.571, 3.091, 19.385], [1.209, 6.913, 13.908], [0.545, 8.697, 24.711], [7.544, 5.892, 24.651], [7.577, 7.091, 21.0], [2.294, 4.599, 24.282], [7.544, 2.013, 23.185], [7.541, 2.264, 17.43], [4.348, 4.645, 20.489], [0.545, 2.013, 23.183], [5.794, 3.133, 22.889], [9.346, 7.293, 18.936], [9.635, 3.85, 20.15], [0.317, 9.6, 20.298], [5.797, 0.607, 22.702], [9.295, 4.598, 24.283], [0.542, 0.638, 24.655], [10.501, 1.98, 16.846], [1.838, 8.207, 12.026], [0.522, 4.603, 17.824], [7.335, 1.18, 15.192], [9.18, 0.668, 16.969], [8.847, 5.992, 16.855], [4.579, 0.848, 14.416], [0.046, 1.709, 13.51], [4.423, 9.128, 14.93], [1.077, 9.657, 13.49], [0.192, 9.36, 17.244], [5.915, 8.875, 13.547], [4.251, 2.278, 13.418], [9.357, 1.54, 19.044], [2.047, 3.955, 19.896], [5.848, 1.73, 16.113], [3.48, 8.479, 13.224], [5.732, 6.783, 19.316], [5.775, 5.713, 20.825], [9.393, 7.212, 15.491], [2.575, 9.089, 15.688], [4.877, 3.56, 14.554], [9.715, 10.077, 14.943], [5.669, 4.235, 18.227], [10.303, 7.833, 11.766], [5.78, 1.958, 19.37], [5.373, 5.924, 17.182], [4.367, 2.19, 17.137], [3.111, 5.201, 13.476], [7.138, 5.117, 16.112]]}, "run_times": ["melt and quench of 2 cells with the learned potential PET-MAD, 64 runs (173 atoms): 2,999 to 6,741 s each on 4 vCPUs (AMD EPYC, Intel Xeon).", "r²SCAN relaxation, 126 runs (173 atoms): 633 to 6,068 s each on 16 vCPUs (AMD EPYC, Intel Xeon).", "HSE06 single point, 4 runs (173 atoms): 687 to 966 s each on 16 vCPUs (AMD EPYC, Intel Xeon)."]}